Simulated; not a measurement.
{"formula": "C17H14Cl2N2O2", "space_group": "P-1", "property": "relaxed structure and formation energy", "method": {"name": "r²SCAN+rVV10", "program": "dft", "known_error": "On molecular and organic crystals with hydrogen in our tests, none with a Hubbard U, it put 14 formation energies 0.1 eV per atom below their measured enthalpies, and made volumes 5% too small, on average. Its competing phases and elements may have used any of our builds. Put on one zero, their energies agreed within 0.13 meV per atom in nine of ten, but about one magnetic run in fifty ended in another state."}, "notes": ["The hull is built from a list of measured and predicted phases of these elements, in the same method. Most of those were relaxed by a learned potential and then loosely by DFT, which in a few left the potential's cell as it was.", "The formation energy leaves out zero-point energy, which matters with so much hydrogen, and in our tests those of compounds rich in N–H bonds lay 0.06 to 0.19 eV per atom below their measured enthalpies.", "The cohesive energy is relative to free atoms, and not to free molecules.", "An organic compound can lie far above the hull and still keep, since its bonds change only over high barriers.", "The groups are judged by their atoms' distances, and leave out bonds to metals.", "A label such as C1 counts that element's sites, in the structure's order.", "The formation energy is relative to graphite, H₂ molecules, O₂ molecules, N₂ molecules and Cl₂ molecules.", "Our list of phases has no other structure of this formula, so none was compared."], "caution": "Some of these results are doubtful; see the notes after them.", "values": {"formation_energy_eV_per_atom": -0.135, "energy_above_hull_meV_per_atom": 284, "cohesive_energy_eV_per_atom": 5.05, "band_gap_eV": 1.43, "gap_is_direct": false, "least_direct_gap_eV": 1.56, "density_g_per_cm3": 1.6, "volume_Å3_per_atom": 9.82, "magnetic_order": "none", "covalent_groups_of_non_metals_per_formula_unit": {"C16H10Cl2N2O": 1, "CH4O": 1}, "dimensions_of_bonding": 0, "is_polar": false, "nearest_neighbours_Å": {"H–O": 0.98, "H–N": 1.03, "C–H": 1.08, "C–O": 1.27, "C–N": 1.32, "C–C": 1.37, "C–Cl": 1.73}, "neighbours": {"C1, C2, C3, C5, C6, C9 and C14": "1 H at 1.08 to 1.09 Å and 2 C at 1.37 to 1.42 Å (C–C–C 119 to 121°)", "C4 and C16": "3 C at 1.41 to 1.45 Å", "C7": "3 H (2 at 1.09 and 1 at 1.10 Å) and 1 O at 1.42 Å", "C8 and C10": "1 N at 1.35 to 1.39 Å and 2 C at 1.38 to 1.42 Å", "C11 and C12": "2 C at 1.37 to 1.44 Å (121 to 123° apart) and 1 Cl at 1.73 to 1.74 Å", "C13 and C17": "1 H at 1.09 Å, 1 N at 1.32 Å and 1 C at 1.41 Å (N–C–C 123 to 124°)", "C15": "1 O at 1.27 Å and 2 C at 1.44 and 1.45 Å", "H1, H2, H3, H4, H5, H6, H7, H8, H9, H10, H12 and H13": "1 C at 1.08 to 1.10 Å", "H11": "1 O at 0.98 Å, facing 1 O at 1.74 Å (O–H···O 175°)", "H14": "1 N at 1.03 Å, facing 1 O at 1.79 Å (N–H···O 134°)", "O1": "1 H at 0.98 Å and 1 C at 1.42 Å", "O2": "1 C at 1.27 Å", "N1": "2 C at 1.32 and 1.35 Å (118° apart)", "N2": "1 H at 1.03 Å and 2 C at 1.32 and 1.39 Å (C–N–C 127°)", "Cl1 and Cl2": "1 C at 1.73 to 1.74 Å"}, "lowest_mixture_of_other_formulas": [{"formula": "C", "share_of_atoms": 0.446}, {"formula": "NH4Cl", "space_group": "P-43m", "share_of_atoms": 0.324, "formation_energy_eV_per_atom": -0.706, "structure_is_from": "the Materials Project"}, {"formula": "H2O", "space_group": "R-3", "share_of_atoms": 0.162, "formation_energy_eV_per_atom": -1.067, "structure_is_from": "the Materials Project"}, {"formula": "CH4", "space_group": "I-43m", "share_of_atoms": 0.068, "formation_energy_eV_per_atom": -0.258, "structure_is_from": "the Materials Project"}], "energy_above_that_mixture_meV_per_atom": 284}, "structure": {"cell": {"a": 6.928, "b": 8.071, "c": 13.744, "alpha": 87.82, "beta": 80.59, "gamma": 73.38}, "sites": [["C", "2i", 0.0306, 0.1494, 0.1504], ["C", "2i", 0.0725, 0.2663, 0.0806], ["C", "2i", 0.0832, 0.8431, 0.2014], ["C", "2i", 0.1154, 0.9704, 0.1324], ["C", "2i", 0.1753, 0.6721, 0.1781], ["C", "2i", 0.1951, 0.2108, 0.9893], ["C", "2i", 0.2284, 0.4751, 0.6892], ["C", "2i", 0.2414, 0.9115, 0.0407], ["C", "2i", 0.2446, 0.1726, 0.4713], ["C", "2i", 0.2755, 0.0361, 0.9687], ["C", "2i", 0.2906, -0.0062, 0.4546], ["C", "2i", 0.301, 0.2767, 0.3976], ["C", "2i", 0.301, 0.6278, 0.0859], ["C", "2i", 0.3893, 0.921, 0.3654], ["C", "2i", 0.4068, 0.2116, 0.3018], ["C", "2i", 0.4482, 0.0269, 0.2884], ["C", "2i", 0.4478, 0.0543, 0.8016], ["H", "2i", -0.0115, 0.8838, 0.2724], ["H", "2i", 0.0051, 0.4034, 0.0955], ["H", "2i", 0.0694, 0.8071, 0.7806], ["H", "2i", 0.0875, 0.5826, 0.6945], ["H", "2i", 0.1598, 0.57, 0.2293], ["H", "2i", 0.1644, 0.2282, 0.5421], ["H", "2i", 0.1875, 0.356, 0.6803], ["H", "2i", 0.2226, 0.3057, 0.9348], ["H", "2i", 0.332, 0.4927, 0.6231], ["H", "2i", 0.379, 0.4925, 0.0681], ["H", "2i", 0.4049, 0.539, 0.77], ["H", "2i", 0.4223, 0.7835, 0.352], ["H", "2i", 0.4147, 0.1942, 0.8078], ["H", "2i", 0.4272, 0.8357, 0.8694], ["O", "2i", 0.3199, 0.4595, 0.7752], ["O", "2i", 0.4608, 0.3075, 0.234], ["N", "2i", 0.333, 0.7421, 0.0188], ["N", "2i", 0.3886, 0.9684, 0.8786], ["Cl", "2i", 0.2179, 0.8671, 0.5506], ["Cl", "2i", 0.2505, 0.4956, 0.4206]], "relaxed_in": "r²SCAN+rVV10", "before_relaxation": {"source": "a measured one from the Crystallography Open Database", "space_group": "P-1", "cell": {"a": 7.044, "b": 8.139, "c": 13.935, "alpha": 88.03, "beta": 80.2, "gamma": 73.61}, "sites": [["C", "2i", 0.0372, 0.1504, 0.1465], ["C", "2i", 0.0757, 0.2644, 0.0763], ["C", "2i", 0.0913, 0.8465, 0.1996], ["C", "2i", 0.1212, 0.9719, 0.1296], ["C", "2i", 0.1818, 0.6774, 0.1774], ["C", "2i", 0.1958, 0.2071, 0.9853], ["C", "2i", 0.2276, 0.4754, 0.6881], ["C", "2i", 0.2439, 0.9118, 0.039], ["C", "2i", 0.2453, 0.1785, 0.4688], ["C", "2i", 0.2759, 0.0337, 0.9666], ["C", "2i", 0.2906, 0.0004, 0.4526], ["C", "2i", 0.3023, 0.2803, 0.3962], ["C", "2i", 0.3042, 0.631, 0.0852], ["C", "2i", 0.3884, 0.9275, 0.3647], ["C", "2i", 0.4083, 0.2147, 0.3011], ["C", "2i", 0.4476, 0.0323, 0.2883], ["C", "2i", 0.4488, 0.0486, 0.8012], ["H", "2i", 0.0055, 0.8897, 0.2617], ["H", "2i", 0.0203, 0.3855, 0.09], ["H", "2i", 0.0436, 0.814, 0.7934], ["H", "2i", 0.1033, 0.5671, 0.6913], ["H", "2i", 0.1749, 0.5946, 0.2238], ["H", "2i", 0.1822, 0.2198, 0.5297], ["H", "2i", 0.1853, 0.3711, 0.6783], ["H", "2i", 0.214, 0.2905, 0.9363], ["H", "2i", 0.3203, 0.4871, 0.6303], ["H", "2i", 0.3725, 0.5177, 0.0721], ["H", "2i", 0.3844, 0.5234, 0.7709], ["H", "2i", 0.4149, 0.8105, 0.3541], ["H", "2i", 0.4221, 0.1724, 0.8071], ["H", "2i", 0.4237, 0.8548, 0.87], ["O", "2i", 0.3179, 0.455, 0.773], ["O", "2i", 0.4626, 0.3099, 0.234], ["N", "2i", 0.3348, 0.742, 0.0175], ["N", "2i", 0.389, 0.964, 0.8766], ["Cl", "2i", 0.2182, 0.8754, 0.5479], ["Cl", "2i", 0.2519, 0.4981, 0.4186]]}}, "measured": ["Measured at 93 K: a = 7.044 Å, b = 8.139 Å, c = 13.935 Å, α = 88.03°, β = 80.20° and γ = 73.61° (Shibahara et al., Acta Crystallographica E, 2010; COD 2225091). The relaxed volume is 3.8% smaller. In the measured cell, the relaxed fractional coordinates put every atom but H within 0.08 Å of its measured place, and every H within 0.26 Å. A measured place of H is often rough, above all where it was found with X-rays, which hardly see H and put it too near the atom that it is bonded to."], "notes_on_the_results": {"notes": ["DFT reaches this structure both by itself and after a learned potential has taken the relaxation's first steps. No distortion of lower symmetry was looked for, except any that an order of spins or orbitals brings, so the crystal may be unstable against one.", "The strongest bonds, judged by their lengths, form separate C₁₆H₁₀ON₂Cl₂ and CH₄O groups, and the shortest contact between those is H–O at 1.74 Å. Between atoms other than H it is O–O at 2.72 Å.", "No moments survive from a start with parallel spins.", "The band gap is indirect, from the zone-boundary point k = (0.5, 0, 0.5) to the zone-boundary point k = (0, 0.5, −0.5). The least direct gap lies at the zone-boundary point k = (0.5, 0, 0.5). Here k is in the reciprocal axes of the conventional cell.", "In our tests on crystals of molecules, so narrow a gap in r²SCAN+rVV10 was typically 25 to 40% narrower than HSE06's, which may itself be too narrow."]}, "run_times": {"relaxation_and_ground_state": ["The learned potential PET-MAD, first guess at the structure, which DFT may not use (74 atoms): 76 s on 4 vCPUs (AMD EPYC).", "r²SCAN+rVV10 single point, 2 runs (74 atoms, spin-polarised): 13 s (12 k-points) and 41 s (18 k-points) on 16 vCPUs.", "r²SCAN+rVV10 relaxation, 5 runs (74 atoms): from 21 s (12 k-points, 12 steps) to 61 s (12 k-points, 14 steps) on 16 vCPUs, summing to 3.3 min.", "r²SCAN+rVV10 single point with band energies, 2 runs (74 atoms, 18 k-points): 17 s (bands at 62 k-points) and 25 s (bands at 30 k-points) on 16 vCPUs.", "Together these used 83 vCPU-minutes."]}}